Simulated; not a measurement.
{"formula": "Al2(CN2)3", "space_group": "R-3c", "property": "point defect", "of": {"defect": "Er on Al's site"}, "method": {"name": "HSE06 supercell at one k-point, with the atoms held where r²SCAN left them after a search in PBEsol, and corrected for its size, with the 4f electrons of Er held in the core, as many as Er³⁺ has", "program": "VASP 6.6.1, with our DFT code for the band gap and the permittivities, and pydefect 0.10.1 for the correction", "known_error": "This sort of defect wasn't checked systematically, but donors' levels deeper than 0.1 eV were 0.3 eV from measured ones on average, and anion vacancies' 0.5 eV; any level at which the 4f shell of Er gains or loses an electron is missing, and so is any charge that needs one."}, "notes": ["Charges from +2 to −2 were calculated, in a supercell of 88 atoms whose images lie 10.9 Å apart. There, at one mean-value k-point, away from Γ, VASP relaxed 15 defect structures with PBEsol, and then, with r²SCAN, the best at each charge that the defect held. A relaxation stops, often at its first step in the second functional, once it is predicted to gain under 4 meV more in the first or 8 meV in the second, and that gain is counted. One that runs out of steps may have up to 50 meV left. The size correction (after Kumagai and Oba) uses a static permittivity of 5.9 to 14.1 by axis.", "An electron that might trap itself beside it wasn't sought.", "The remaining notes are on the crystal's structure and ground state.", "The gap in r²SCAN is typically 20 to 30% too narrow, by our tests."], "caution": "Some of these results are doubtful; see the notes after them.", "values": {"stable_charges": null, "transition_levels": null}, "structure": {"cell": {"a": 5.429, "c": 27.472}, "sites": [["Al", "12c", 0, 0, 0.1652], ["C", "18e", 0.3137, 0, 0.25], ["N", "36f", 0.001, 0.3874, 0.54]], "relaxed_in": "r²SCAN", "starting_structure": "a calculated one from the Alexandria database"}, "ground_state": {"method": "r²SCAN", "program": "our DFT code", "energy_above_hull_meV_per_atom": 70, "magnetic_order": "none"}, "notes_on_the_results": {"notes": ["VASP then ran HSE06 on two of the defect's structures and on the perfect cell, with the atoms held. Those are the states that were stable in r²SCAN or might become so, and the hybrid hasn't tested any other charge. The valence-band top is the perfect cell's highest level, moved by r²SCAN's step from its k-point to the true top, and the gap of 4.2 eV is HSE06's by our DFT code.", "Its levels in HSE06 aren't settled, since not every run finished soundly.", "Counting from the valence-band top, the study from r²SCAN's energies, in the same gap, has (+1/0) at 0.36 eV. That study's energy at a charge of +1 isn't plain r²SCAN's, whose self-interaction tends to spread a carrier. The trapped hole's energy is taken from its orbital, as calculated in the same structure without that carrier. Not all of that study's levels are settled.", "These further numbers aren't settled. HSE06 has only a state at a charge of 0, and so no level."]}, "run_times": {"this_property": ["Our DFT code, r²SCAN single point (22 atoms, 49 k-points): 4 s on 4 vCPUs (AMD EPYC 9R45).", "Our DFT code, HSE06 single point with band energies (22 atoms, 25 k-points, bands at 2 k-points): 28 s on 16 vCPUs (AMD EPYC).", "Our DFT code, r²SCAN single point with band energies (22 atoms, 108 k-points, bands at 4 k-points): 8 s on 4 vCPUs (AMD EPYC).", "Our DFT code, r²SCAN DFPT Γ-point phonons, permittivity and Born charges with their ground state (22 atoms, 49 k-points, further k-points of its own for the field's response): 25 s on 16 vCPUs (AMD EPYC).", "pydefect, finite-size charge corrections, 16 runs: 2 to 4 s each on 4 vCPUs (AMD EPYC), summing to 40 s.", "Its runs, timed or not, include those on the perfect crystal, and the semilocal search for the defect's structures."]}}